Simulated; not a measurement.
{"property": "binding of a point defect to a dislocation", "host": "SiC", "host_structure": "4H", "dislocation": "basal 30° Shockley partial", "burgers_vector": "1/3⟨1-100⟩, 1.78 Å long", "line": "⟨11-20⟩", "glide_plane": "(0001)", "core": "C core", "form": "glide set, with its core atoms paired along the line", "defect": "S in place of C", "series": ["Substitutes for C, and its vacancy, at the basal 30° Shockley partial (C core) in 4H-SiC, by defect", "S in place of C at the dislocations of 4H-SiC, by dislocation"], "definition": "The defect's energy in the perfect crystal less that at its best place found at the core, each over the same cell without it, so that a positive value means attraction. The defect is defined by the atoms added and removed, and may take any shape. The main value has the Fermi level at the middle of each method's own gap, and on each side the charge that HSE06 makes stable there, among those found. The cores' own bands keep their filling.", "cell": "A periodic cell of 896 atoms, 12.3 Å long along the line, has two straight dislocations of opposite sign, joined by a ribbon of single Shockley stacking fault. Each lies 17 Å from the nearest other, and the cell was strained to cancel its mean stress, except along the line. The two cores are chemically unlike. One dislocation takes the defect.", "method": "Plane-wave PAW DFT in our DFT code, at 0 K, with no vibrations or spin–orbit coupling. Every run has a cutoff of 330 eV (the middle of its fade, and below the program's default for many elements) and Gaussian smearing of 0.01 eV. r²SCAN relaxed the structures, at its own lattice. The values in HSE06 and a dielectric-dependent r²SCAN hybrid (15.1% exact exchange, which is 1/ε∞ in r²SCAN) are single points on those. Each supercell's energy follows our DFT code's search for lower electronic states, magnetic ones included. The reference is a perfect supercell of 896 atoms with the same length along the line. Forces are under 0.02 eV/Å, at the k-point (¼, ¼, ¼). Charged cells have Kumagai and Oba's correction, with r²SCAN's static permittivity (a mean of 10.0), and the two cells are aligned by the potential at the atoms farthest from the cores. A charge counts only where our own test finds its carriers bound to the defect, and not spread through the cell or along a core. A carrier that only a hybrid's own relaxation would trap is missed.", "search": "At the core the learned potential PET-MAD made 62 relaxations, from unlike sites and from random leaps. At each charge of the main search another learned potential relaxed 41 starts. DFT relaxed 19 structures: the lowest of those and some sites picked for their strain or bonding, and at other charges its own lowest and some with a bond opened. The perfect crystal was searched likewise, with 7 in DFT.", "known_errors": "This kind of calculation missed its small check against measurements. In Si, r²SCAN binds neutral O 44% and neutral B 90% more strongly than measured, and neutral Au 53% more weakly, though measurements average over sites. A weaker check of sites, mostly against images of nitride alloys, passed with 9 of 10: in eight cases in GaN, AlN and diamond (four from one experiment) r²SCAN puts the solute on the observed side of the core, as its size alone would, and in GaN it picks the dislocation that gathers more Al, but not the one that gathers more Mg. Binding energies in other hosts, and the charge levels, are unchecked. In 15 repeats, a cell with 1.8 times the atoms changed r²SCAN's binding by 0.025 eV (3%) on average, and by up to 0.08 eV (20%) for a charged dopant in GaAs. In 5, a longer line changed it by 0.016 eV (1%) on average. In 29 random cases, two searches from different seeds, one twice as wide and neither with exchanges of atoms, gave main values within 0.05 eV in 25. For a vacancy and an interstitial in SiC they differed by 0.6 and 0.7 eV (19 and 66%). In 6 cases the energy at some charge differed by over 0.1 eV, so the other charges and the levels are less sure. On 67 bindings in 14 semiconductors, r²SCAN in VASP differed by 0.024 eV (2%) on average, and at most by 0.18 eV (43%), for Cu in InP. That leaves out five in which VASP ended in another spin state, and those in which it gave no value. In 58 tests of r²SCAN, PBEsol and RPBE on small cells, these settings gave forces within 0.5% of those at 600 eV with the default cores.", "charge": {"at_the_core": 0, "in_the_perfect_crystal": 2}, "binding_energy_eV": {"r²SCAN": 2.25, "HSE06": 1.84, "dielectric-dependent r²SCAN hybrid": 2.16}, "agreement": "All find attraction. They span 0.41 eV, or 20% of their mean size.", "by_charge": {"+2": {"r²SCAN at the core": "4 Si at 2.20–2.25 Å, 0.0 μB", "r²SCAN in the perfect crystal": "4 Si at 2.18–2.20 Å, 0.0 μB", "binding_eV": {"r²SCAN": 0.69, "HSE06": 0.7}}, "+1": {"r²SCAN at the core": "3 Si at 2.08–2.13 Å, 1.0 μB", "r²SCAN in the perfect crystal": "4 Si at 2.17–2.33 Å, 1.0 μB", "binding_eV": {"r²SCAN": 2.69, "HSE06": 2.59}}, "0": {"r²SCAN at the core": "3 Si at 2.08–2.13 Å, 0.0 μB", "r²SCAN in the perfect crystal": "4 Si at 2.16–2.49 Å, 0.0 μB", "binding_eV": {"r²SCAN": 4.14, "HSE06": 4.08}}, "−1": {"r²SCAN at the core": "3 Si at 2.07–2.10 Å, 1.0 μB, but not stable while the clean core is neutral, so the core itself may hold these carriers", "r²SCAN in the perfect crystal": "not calculated"}, "−2": {"r²SCAN at the core": "leaves electrons in a band", "r²SCAN in the perfect crystal": "not calculated"}}, "charge_levels": {"about": "Transitions between the charges that count, in eV above the perfect crystal's valence edge, so with no shallow, hydrogen-like ones. HSE06 has only the charges that r²SCAN makes stable in or near its gap, at the core or in the crystal. The core's are given only within the window in which the clean core stays neutral, as judged by the clean array's bands and by opening a bond to trap two carriers. Here it's narrowed by a deeper trap, which separate runs found by relaxing a guest's charged form without the guest.", "r²SCAN": {"crystal's_gap": 2.61, "in_the_perfect_crystal": {"+2/+1": 2.11, "+1/0": 2.38}, "window": [0.44, 1.7], "at_the_core": {"+1/0": 0.94}, "binding_eV_with_the_Fermi_level_at_the_window's_ends": [1.02, 3.04]}, "HSE06": {"crystal's_gap": 3.14, "in_the_perfect_crystal": {"+2/+1": 2.59, "+1/0": 2.8}, "window": [0.46, 2.39], "at_the_core": {"+2/+1": 0.71, "+1/0": 1.3}, "binding_eV_with_the_Fermi_level_at_the_window's_ends": [0.7, 3.47]}}, "by_place": {"about": "r²SCAN's binding at each unlike place that it relaxed, with the charge 0 there and in the perfect crystal. It leaves out 1 where the defect didn't hold that charge or the other dislocation changed, which may be lower. The crystal has hexagonal and cubic sites, and the reference is the lower, so a place of the other sort includes their difference.", "columns": ["x from the core's middle (Å)", "y", "the clean site's volume (% over the crystal's)", "nearest atoms", "binding (eV)"], "rows": [[-0.1, -0.4, -3.6, "3 Si at 2.08–2.13 Å", 4.14], [0.0, -0.4, -4.3, "3 Si at 2.07–2.14 Å", 4.1], [2.5, -0.3, -5.3, "4 Si at 2.12–2.32 Å", 3.18], [1.4, 2.2, 6.9, "4 Si at 2.18–2.25 Å", 2.71], [1.3, 2.2, 6.9, "4 Si at 2.18–2.59 Å", 1.15]]}, "structures_in_r²SCAN": {"about": "Of the main states. Atoms are given in Å from the guest, with z along the line, and at the core y normal to (0001). The crystal's nearest neighbours are 1.89 Å apart. A Löwdin charge depends on its basis, and suits only a comparison of the two places.", "clean_core": {"period_ang": 6.16, "in_6.16_ang_of_line": {"rings_of_3_4_5_or_7_atoms": {"5": 3}, "atoms_without_their_four_usual_neighbours": {"C bonded to 1 C and 3 Si": 2}}, "shortest_and_longest_bonds_ang": {"Si–C": [1.81, 1.98], "C–C": [1.74, 1.74]}, "least_and_greatest_bond_angle_deg": [89, 128]}, "at_the_core": {"ang_from_the_core's_middle": 0.5, "side": "the extra half-plane's (compressed)", "clean_site's_Voronoi_volume_percent_over_the_crystal's": -3.6, "clean_site's_neighbours": {"C": 1, "Si": 3}, "electron's_potential_energy_at_the_clean_site_over_the_far_atoms'_eV": -0.55, "nearest_atoms": "3 Si at 2.08–2.13 Å", "ang_off_its_site": 1.11, "host_atoms_that_moved_over_0.3_bonds": 1, "Lowdin_charge_e": -0.1, "moment_added_to_the_cell_muB": 0.0, "atoms": ["S 0.00 0.00 0.00", "Si 1.90 0.83 0.10", "Si -1.79 0.81 0.79", "Si 0.06 -2.09 0.43", "C -2.52 0.11 -0.85", "C 0.94 -2.48 -1.17", "Si -1.54 0.69 -2.43", "C 2.60 0.11 -1.45", "C 1.47 2.65 -0.17", "C -1.73 -2.46 0.58", "C 2.59 0.12 1.69", "C -1.39 2.62 1.04", "Si -0.40 3.19 -0.44", "Si -2.57 -1.79 -0.93", "C 0.94 -2.47 1.98", "C 0.06 -0.06 -3.30", "Si 0.07 -1.87 -2.73"]}, "in_the_perfect_crystal": {"nearest_atoms": "4 Si at 2.18–2.20 Å", "ang_off_its_site": 0.0, "host_atoms_that_moved_over_0.3_bonds": 0, "Lowdin_charge_e": 0.0, "moment_added_to_the_cell_muB": 0.0, "charge_correction_eV": 0.28, "atoms": ["S 0.00 0.00 0.00", "Si -1.03 0.73 1.78", "Si -1.03 0.73 -1.78", "Si 2.06 0.73 0.00", "Si 0.00 -2.20 0.00", "C 0.00 0.00 -3.11", "C 0.00 0.00 3.11", "C 2.70 0.00 1.56", "C 2.70 0.00 -1.56", "C -2.70 0.00 -1.56", "C -2.70 0.00 1.56", "C 1.79 2.55 0.00", "C -0.90 2.55 -1.55", "C -0.90 2.55 1.55", "C 1.80 -2.56 0.00", "C -0.90 -2.56 -1.56", "C -0.90 -2.56 1.56"]}}, "run_times": ["r²SCAN relaxation of the host alone in the dipole's cell, with a search for lower electronic states, in our DFT code (896 atoms): 552 s on 32 vCPUs (AMD EPYC).", "a search of a defect's sites and shapes, with the learned potential PET-MAD, 2 runs (896 atoms): 266 to 267 s each on 16 vCPUs (AMD EPYC).", "r²SCAN relaxation of the defect in the dipole's cell, with a search for lower electronic states, in our DFT code, 19 runs (896 atoms): 34 to 304 s each on one H100.", "relaxations with a learned potential, and not DFT, 9 runs (896 atoms): 7 to 22 s each on one shared H100.", "r²SCAN relaxation of the host after the guest has left, in the dipole's cell, with a search for lower electronic states, in our DFT code, 5 runs (896 atoms): 35 to 42 s each on one H100.", "HSE06 single point of the defect in the dipole's cell, with a search for lower electronic states, in our DFT code, 4 runs (896 atoms): 60 to 65 s each on one H100.", "HSE06 single point of the host alone in the dipole's cell, with a search for lower electronic states, in our DFT code (896 atoms): 57 s on one H200.", "r²SCAN relaxation of carriers that the clean core traps, in the dipole's cell, with a search for lower electronic states, in our DFT code, 2 runs (896 atoms): 652 to 792 s each on 32 vCPUs (AMD EPYC).", "HSE06 single point of carriers that the clean core traps, in the dipole's cell, with a search for lower electronic states, in our DFT code (896 atoms): 57 s on one H200.", "dielectric-dependent r²SCAN hybrid single point of the defect in the dipole's cell, with a search for lower electronic states, in our DFT code (896 atoms): 85 s on one H100.", "dielectric-dependent r²SCAN hybrid single point of the host alone in the dipole's cell, with a search for lower electronic states, in our DFT code (896 atoms): 78 s on one H200.", "r²SCAN relaxation of the host alone in the perfect supercell, with a search for lower electronic states, in our DFT code (896 atoms): 455 s on 32 vCPUs (AMD EPYC).", "r²SCAN relaxation of the defect in the perfect supercell, with a search for lower electronic states, in our DFT code, 2 runs (896 atoms): 843 to 1,396 s each on 32 vCPUs (AMD EPYC, Intel Xeon).", "r²SCAN relaxation of the defect in the perfect supercell, with a search for lower electronic states, in our DFT code, 5 runs (896 atoms): 32 to 64 s each on one H100.", "HSE06 single point of the defect in the perfect supercell, with a search for lower electronic states, in our DFT code, 3 runs (896 atoms): 62 to 63 s each on one H100.", "HSE06 single point of the host alone in the perfect supercell, with a search for lower electronic states, in our DFT code (896 atoms): 61 s on one H200.", "dielectric-dependent r²SCAN hybrid single point of the defect in the perfect supercell, with a search for lower electronic states, in our DFT code (896 atoms): 84 s on one H100.", "dielectric-dependent r²SCAN hybrid single point of the host alone in the perfect supercell, with a search for lower electronic states, in our DFT code (896 atoms): 88 s on one H100."]}